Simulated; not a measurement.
{"formula": "SrCu4F12", "space_group": "Im-3", "property": "magnetic ground state among collinear orders", "method": {"name": "r²SCAN", "program": "dft", "known_error": "On oxides and halides that come out as metals without a U in our tests, it told rightly whether a magnet has a net moment or is an antiferromagnet in 25 of 44, and gave moments to 32 of 38 that have no magnetic order. Its competing phases and elements may have used any of our builds. Put on one zero, their energies agreed within 0.13 meV per atom in nine of ten, but about one magnetic run in fifty ended in another state."}, "notes": ["The moments are spins alone, and a site's is that within a sphere whose radius is about 0.4 of its atom's shortest bond.", "Without a U, r²SCAN can turn an insulating oxide or halide with moments into a metal.", "r²SCAN can give a metal moments that are too large, or that the real one lacks, and can choose the wrong order."], "caution": "Some of these results are doubtful; see the notes after them.", "values": {"magnetic_order": "antiferromagnetic", "kind_of_order_is_decided_in_this_method": true, "net_moment_μB_per_formula_unit": 0.0, "site_moments_μB": {"Cu": [0.94, -0.94], "F": [0.09, -0.09, 0.0]}, "list_of_orders": [{"order": "the ground state's order (spins opposed in 2/3 of the Cu–Cu pairs at 3.79 Å)", "energy_meV_per_magnetic_atom": -54}, {"order": "spins opposed in 1/3 of the Cu–Cu pairs at 3.79 Å", "energy_meV_per_magnetic_atom": -49}, {"order": "spins opposed in half of the Cu–Cu pairs at 3.79 Å", "energy_meV_per_magnetic_atom": -20}, {"order": "parallel spins", "energy_meV_per_magnetic_atom": 0}, {"order": "spins opposed in all of the Cu–Cu pairs at 3.79 Å", "energy_meV_per_magnetic_atom": 41}]}, "structure": {"cell": {"a": 7.642}, "sites": [["Sr", "2a", 0, 0, 0], ["Cu", "8c", 0.25, 0.25, 0.25], ["F", "24g", 0, 0.215, 0.2648]], "relaxed_in": "r²SCAN", "starting_structure": "a calculated one from the Open Quantum Materials Database"}, "ground_state": {"method": "r²SCAN", "program": "dft", "energy_above_hull_meV_per_atom": 0}, "notes_on_the_results": {"notes": ["By their coarse meshes of k-points, the list's energies can be several meV off.", "Spins are opposed in 2/3 of the Cu–Cu pairs at 3.82 Å and in 2/3 at 5.40 Å. The spins form alternating (110) layers, 2.7 Å apart. The pairs that F bridges at over 140° are Cu–F–Cu at 3.82 Å (163°), 2/3 opposed.", "This is the lowest state found from six collinear starts. The list's distances and energies, per Cu, are from rougher runs with fewer k-points, on the structure relaxed from parallel spins. With the two compared states relaxed and with the full k-points, this state lies 84 meV per Cu below parallel spins. The list leaves out the state without moments, which lies at +211.", "In its magnetic order, a distortion strains the crystal by up to 2.5% and shifts atoms by up to 0.04 Å, which is averaged out in the structure that is given. Before that averaging, Cu has 6 F (4 at 1.91 and 2 at 1.98 Å)."]}}